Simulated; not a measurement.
{"formula": "ZnTa2O6", "space_group": "P4_2/mnm", "property": "point defect", "of": {"defect": "W on Ta's site"}, "method": {"name": "HSE06 supercell at one k-point, with the atoms held where r²SCAN left them after a search in PBEsol, and corrected for its size", "program": "VASP 6.6.1, with our DFT code for the band gap and the permittivities, and pydefect 0.10.1 for the correction", "known_error": "Twenty donors' levels were 0.13 eV from measured ones on average, but the eight deeper than 0.1 eV were 0.3 off and the worst 1.2."}, "notes": ["Charges from +1 to −3 were calculated, in a supercell of 72 atoms whose images lie 9.5 Å apart. There, at one mean-value k-point, away from Γ, VASP relaxed 17 defect structures with PBEsol, and then, with r²SCAN, the best at each charge that the defect held. A relaxation stops, often at its first step in the second functional, once it is predicted to gain under 4 meV more in the first or 8 meV in the second, and that gain is counted. One that runs out of steps may have up to 50 meV left. The size correction (after Kumagai and Oba) uses a static permittivity of 38 to 40 by axis.", "Where W has a partly filled d or f shell, its levels are less sure, since its structures and spins are r²SCAN's, and a hybrid too can misplace such a shell.", "Only the nearest neighbours are listed, so longer bonds may be left out.", "In such a compound of Ta, HSE06's gap may be too wide as well as too narrow, and the levels' depths err with it.", "The remaining notes are on the crystal's structure and ground state.", "In a wide-gap oxide of Ti, V, Nb, Ta, Mo or W, the gap in r²SCAN is typically 0 to 15% below the measured edge of absorption, by our tests."], "caution": "Some of these results are doubtful; see the notes after them.", "values": {"host_band_gap_eV": 4.47, "stable_charges": [1, 0, -1, -2], "transition_levels": [{"charges": "+1/0", "above_valence_band_eV": 3.11, "below_conduction_band_eV": 1.36}, {"charges": "0/-1", "above_valence_band_eV": 3.6, "below_conduction_band_eV": 0.87}, {"charges": "-1/-2", "above_valence_band_eV": 3.91, "below_conduction_band_eV": 0.56}]}, "structure": {"cell": {"a": 4.739, "c": 9.188}, "sites": [["Zn", "2a", 0, 0, 0], ["Ta", "4e", 0, 0, 0.332], ["O", "4f", 0.3109, 0.3109, 0], ["O", "8j", 0.2957, 0.2957, 0.323]], "relaxed_in": "r²SCAN", "starting_structure": "a calculated one from the Materials Cloud three-dimensional crystals database, as copied in the data set Massive Atomic Diversity"}, "ground_state": {"method": "r²SCAN", "program": "our DFT code", "energy_above_hull_meV_per_atom": 7, "magnetic_order": "none"}, "notes_on_the_results": {"notes": ["VASP then ran HSE06 on five of the defect's structures and on the perfect cell, with the atoms held. Those are the states that were stable in r²SCAN or might become so, and the hybrid hasn't tested any other charge. The valence-band top is the perfect cell's highest level, moved by r²SCAN's step from its k-point to the true top, and the gap of 4.5 eV is HSE06's by our DFT code. These values leave out spin–orbit coupling, which narrows the ground state's gap by 0.02 eV.", "As the Fermi level rises through the gap, the defect's charge goes from +1 to 0, then −1, then −2. (+1/0) lies 3.11 eV above the valence-band top and 1.36 eV below the conduction-band bottom. (0/−1) lies 3.60 eV above the valence-band top and 0.87 eV below the conduction-band bottom. (−1/−2) lies 3.91 eV above the valence-band top and 0.56 eV below the conduction-band bottom.", "Counting from the valence-band top, the study from r²SCAN's energies, in the same gap, has (+1/0) at 3.25 eV; (0/−1) at 3.54 eV; (−1/−2) at 3.86 eV; (−2/−3) at 4.41 eV.", "At a charge of +1, it has 6 O at 1.90 to 1.95 Å, where Ta had 6 O at 1.99 Å. At a charge of 0, with one unpaired electron and 82% of the atoms' spin on one W, it has 6 O at 1.91 to 2.02 Å, where Ta had 6 O at 1.99 Å. At a charge of −1, it has 6 O at 1.91 to 2.09 Å, where Ta had 6 O at 1.99 Å. At a charge of −2, with one unpaired electron and 71% of the atoms' spin on one W, it has 6 O at 1.98 to 2.11 Å, where Ta had 6 O at 1.99 Å.", "At a charge of −3, HSE06 leaves a force of 0.9 eV/Å, net of any in the perfect cell, on an atom of a localised state that misses being stable by 0.12 eV, so that state might gain up to some tenths of an eV by relaxing.", "The remaining notes are on the crystal's structure and ground state.", "The crystal lies 7 meV per atom above another structure of this formula, a measured one (COD 2002311) in space group Pbcn."]}, "run_times": {"this_property": ["Our DFT code, r²SCAN single point (18 atoms, 75 k-points): 10 s on 4 vCPUs (AMD EPYC).", "Our DFT code, HSE06 single point with band energies (18 atoms, 32 k-points, bands at 1 k-point): 25 s on 16 vCPUs (AMD EPYC).", "Our DFT code, r²SCAN single point with band energies (18 atoms, 108 k-points, bands at 4 k-points): 9 s on 4 vCPUs (AMD EPYC).", "Our DFT code, r²SCAN DFPT Γ-point phonons, permittivity and Born charges with their ground state (18 atoms, 75 k-points, further k-points of its own for the field's response): 22 s on 16 vCPUs (AMD EPYC).", "pydefect, finite-size charge corrections, 22 runs: 2 to 4 s each on 4 vCPUs, summing to 57 s.", "Its runs, timed or not, include those on the perfect crystal, and the semilocal search for the defect's structures."]}}